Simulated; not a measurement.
{"formula": "Cu5Zn", "space_group": "P-62m", "property": "Bader charges", "method": {"name": "r²SCAN, with Bader's analysis of the density", "program": "our DFT code", "known_error": "In our tests on over 100 crystals, our DFT code's and VASP's mean charges of an element differed by 0.01 e in the median, and by about 0.3 e at most, in perchlorates, where our DFT code's match a calculation with all the electrons."}, "notes": ["A Bader charge is not an oxidation state: in a salt it's usually smaller, and in an alloy it also counts how the atoms share the space.", "Our own script averages the atoms' charges, and gives any maximum of the density on a bond between two like atoms of a non-metal or metalloid to those atoms.", "Electrons between the atoms, as in an electride, count as an atom's unless the density has a maximum there."], "values": {"mean_charges_e": {"Cu": -0.05, "Zn": 0.24}, "mean_basin_volumes_Å3": {"Cu": 11.8, "Zn": 11.6}}, "structure": {"cell": {"a": 4.417, "c": 4.169}, "sites": [["Cu", "2c", "1/3", "2/3", 0], ["Cu", "3g", 0.3365, 0, 0.5], ["Zn", "1a", 0, 0, 0]], "relaxed_in": "r²SCAN", "starting_structure": "a calculated one from the Alexandria database"}, "ground_state": {"method": "r²SCAN", "program": "our DFT code", "energy_above_hull_meV_per_atom": 3, "magnetic_order": "none"}, "run_times": {"this_property": ["Our DFT code, r²SCAN single point with Bader charges (6 atoms, 1,452 k-points): 40 s on 4 vCPUs (Intel Xeon)."]}}